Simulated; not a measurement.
{"title": "Diffusion of Mg through NiSi₂, as an interstitial", "series": ["Guests in NiSi₂, between the sites", "Mg in silicides, between the sites"], "method": "Plane-wave PAW DFT in our DFT code, in a neutral periodic cell of the ideal crystal, of fixed size, at 0 K, with no zero-point energy or spin–orbit coupling. The learned potential PET-MAD-S 1.6 proposed starting structures, and gives none of the values. r²SCAN relaxed them with quicker settings: a 2×2×2 k-mesh, a smearing of 0.2 eV, coarser grids, larger cores for a host's late metals, and plane waves that fade out around 390 eV. r²SCAN's energies are single points at those structures, on a 5×5×5 mesh (interpolated from a coarser one) with that cutoff at 510 eV and a search for lower electronic and magnetic states, and are extrapolated from a smearing of 0.1 eV to none. PBEsol, RPBE and optB86b-vdW gave single points on the coarse mesh, with spin only where r²SCAN has moments and with those structures stretched to each one's own lattice, and take r²SCAN's correction for the mesh. As a second code, VASP repeated r²SCAN's single points on the coarse mesh, at 600 eV and with its own PAW datasets, and takes the same correction. It's left out where its run seems to have lost the guest's moment, or didn't converge.", "search": "The potential found 6 forms and tried 32 paths between them. r²SCAN then made 13 relaxations, screened the saddles that could matter by single points, and made 7 climbing-image elastic bands, from bent starts. No saddle's vibrations were calculated. The search lets the guest push out a host atom that stays near, but adds no other defect to the ideal crystal. This is diffusion through the perfect lattice, while in a real film grain boundaries are often much faster.", "definitions": "The migration barrier is the highest saddle of the lowest path found on which the guest can travel without end, over the defect's lowest form. The highest saddle over the guest's own element is the solution energy plus the barrier. The guest comes from hexagonal close-packed Mg. A relaxation volume is by how much the defect would swell a free crystal, and directions are on the conventional cell's three axes.", "known_errors": "Interstitials' barriers in compounds haven't been checked against measurements. In tests, a final mesh 1.6 times as dense moved 9 barriers by 0.01 eV on average (0.4% of their size, and 0.03 eV at most), and 21 vacancies' formation energies by 0.03 eV on average (1.4% of their size, and 0.13 eV at most). Cells of twice the size moved 14 barriers by 0.09 eV on average (3.0% of their size, and 0.39 eV at most), and 12 vacancies' formation energies by 0.07 eV on average (2.3% of their size, and 0.29 eV at most). VASP in our DFT code's place moved 7 barriers by 0.01 eV on average (0.3% of their size, and 0.02 eV at most), and 4 vacancies' formation energies by 0.01 eV on average (0.3% of their size, and 0.02 eV at most). The search can miss a lower path or form. Of 53 routes that a test searched again, twice as hard and with other potentials, 4 ended with a saddle or a resting form over 0.1 eV lower, and 2 with one that much higher, by up to 23% of the barrier. ", "host": {"name": "NiSi₂", "structure": "fluorite", "space_group": "Fm-3m (225)", "r²SCAN lattice constants, Å": [5.386, 5.386, 5.386], "r²SCAN bulk modulus, GPa": 161, "supercell": "192 sites, at least 15.23 Å from their images", "formation energy, eV per atom": {"r²SCAN": -0.35, "PBEsol": -0.45, "RPBE": -0.31, "optB86b-vdW": -0.33, "r²SCAN in VASP": -0.35}, "r²SCAN mean Bader charges, e": {"Ni": -0.97, "Si": 0.49}, "r²SCAN chemical potentials, in eV from the pure elements'": {"Ni-rich (where Si vacancies cost nothing)": {"Ni": -0.71, "Si": -0.17}, "Si-rich": {"Ni": -1.05, "Si": 0.0}}}, "values": {"migration barrier, eV": {"r²SCAN": 2.04, "PBEsol": 1.86, "RPBE": 1.76, "optB86b-vdW": 1.85, "r²SCAN in VASP": 2.06}, "solution energy, eV": {"r²SCAN": 3.02, "PBEsol": 2.65, "RPBE": 2.42, "optB86b-vdW": 2.45, "r²SCAN in VASP": 3.0}, "highest saddle over the guest's own element, eV": {"r²SCAN": 5.06, "PBEsol": 4.51, "RPBE": 4.18, "optB86b-vdW": 4.3, "r²SCAN in VASP": 5.06}, "directions": "That barrier is for travel in all three dimensions.", "agreement": "r²SCAN, PBEsol, RPBE and optB86b-vdW put the migration barrier from 1.76 to 2.04 eV, a spread of 14% of r²SCAN's value."}, "rates": {"about": "Each is log₁₀ of a rate in s⁻¹, as ν exp(−E/kT) with that functional's energy. ν is 5.8 THz, the frequency in a sine-shaped well of the limiting hop's r²SCAN height, length and mass. That leaves out the entropy and the number of equivalent hops, which can add two or more decades, and an error of 0.1 eV is 0.75 decades at 400 °C.", "one interstitial's passages over the highest saddle": {"100 °C": {"r²SCAN": -14.8, "PBEsol": -12.3, "RPBE": -11.0, "optB86b-vdW": -12.2}, "400 °C": {"r²SCAN": -2.5, "PBEsol": -1.1, "RPBE": -0.4, "optB86b-vdW": -1.1}, "800 °C": {"r²SCAN": 3.2, "PBEsol": 4.0, "RPBE": 4.5, "optB86b-vdW": 4.1}}}, "the lowest form, in r²SCAN": {"form": "The guest lies off the sites, 2.33 Å from the nearest.", "guest's nearest atoms' distances, Å": {"Si": [2.5, 2.5, 2.5, 2.5, 2.5, 2.5, 2.5, 2.5], "Ni": [2.7, 2.7, 2.7, 2.7, 2.7, 2.7]}, "guest's Bader charge, e": 1.64, "guest's Bader volume, Å³": 4.2, "guest's moment, μB": 0.0, "relaxation volume, Å³": 18.8, "atoms around the guest (x y z from it, Å)": "Si -1.44 -1.44 -1.44; Si 1.44 1.44 1.44; Si -1.44 1.44 -1.44; Si 1.44 -1.44 -1.44; Si 1.44 1.44 -1.44; Si -1.44 1.44 1.44; Si 1.44 -1.44 1.44; Si -1.44 -1.44 1.44; Ni -2.70 0.00 0.00; Ni 0.00 0.00 2.70; Ni 2.70 0.00 0.00; Ni 0.00 -2.70 0.00; Ni 0.00 2.70 0.00; Ni 0.00 0.00 -2.70"}, "the highest saddle, in r²SCAN": {"on a hop in which": "an atom of Si moves 2.42 Å and the guest moves 2.28 Å", "guest's nearest atoms' distances, Å": {"Ni": [2.35, 2.42, 2.42], "Si": [2.39, 2.39, 2.51, 2.53, 2.92, 2.99, 2.99]}, "guest's Bader charge, e": 1.6, "guest's Bader volume, Å³": 4.9, "guest's moment, μB": 0.0, "relaxation volume, Å³": 21.8, "atoms around the guest (x y z from it, Å)": "Ni -2.10 -0.74 0.74; Si -0.73 0.82 2.13; Si -0.73 -2.13 -0.82; Ni 0.79 2.19 0.68; Ni 0.79 -0.68 -2.19; Si 0.34 1.76 -1.76; Si 2.29 0.75 -0.75; Si -0.65 -2.02 2.01; Si 2.09 -2.00 -0.75; Si 2.09 0.75 2.00; Si -3.22 0.70 -0.71; Si 2.04 -1.96 1.96; Ni 0.71 -0.60 3.34; Ni 0.71 -3.34 0.60"}, "path": {"about": "Energies here are r²SCAN's with the quicker settings, over form A, which is the lowest with the final ones. These hops can be repeated without end, and each round advances the guest by 3.81 Å along [1 -1 0] on average.", "forms": {"A": {"energy, eV": 0.0, "form": "The guest lies off the sites, 2.33 Å from the nearest."}, "B": {"energy, eV": 0.82, "form": "The guest is on a site of Si, 0.07 Å from its centre. An atom of Si (2.6 Å from the guest) lies off the sites, 2.24 Å from an atom of Si."}, "C": {"energy, eV": 1.05, "form": "The guest is on a site of Si, 0.03 Å from its centre. An atom of Si (4.1 Å from the guest) lies off the sites, 2.25 Å from an atom of Si."}}, "hops": [{"from": "A", "to": "B", "in which": "an atom of Si moves 2.42 Å and the guest moves 2.28 Å", "top, eV": 2.04}, {"from": "B", "to": "C", "in which": "an atom of Si moves 2.1 Å and an atom of Si moves 1.79 Å", "top, eV": 1.7}, {"from": "C", "to": "C", "in which": "an atom of Si moves 1.71 Å and an atom of Si moves 1.71 Å", "top, eV": 1.41}, {"from": "C", "to": "B", "in which": "an atom of Si moves 2.1 Å and an atom of Si moves 1.79 Å", "top, eV": 1.7}, {"from": "B", "to": "A", "in which": "an atom of Si moves 2.42 Å and the guest moves 2.28 Å", "top, eV": 2.04}]}, "run_times": ["r²SCAN relaxation of the perfect supercell, in our DFT code (192 atoms): 103 s on 16 vCPUs (AMD EPYC).", "r²SCAN single points at the full cutoff, on the fine mesh with a search for lower electronic states, and on the coarse mesh, in our DFT code, 3 runs (192 to 193 atoms): 70 to 74 s each on one H100.", "single points in PBEsol, RPBE, optB86b-vdW, in our DFT code, 2 runs (192 to 193 atoms): 13 to 27 s each on one H100.", "relaxations of a reference crystal or molecule in each functional, in our DFT code, 8 runs (1 to 8 atoms): 6 to 19 s each on 8 vCPUs (AMD EPYC).", "a search for forms and paths with the learned potential PET-MAD-S 1.6, which only proposes structures (193 atoms): 2,098 s on 16 vCPUs (AMD EPYC).", "a stretch of the search for the lowest path, which is many r²SCAN relaxations and elastic bands, in our DFT code (193 atoms): 248 s on one H100."]}